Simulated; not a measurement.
{"formula": "Cs4Bi2CdCl12", "space_group": "R-3m", "property": "orbital make-up of the electronic states", "method": {"name": "r²SCAN+rVV10, with Löwdin's projections of the states", "program": "our DFT code", "known_error": "In our tests on 61 crystals, our DFT code and VASP agreed within 0.05 eV on a centre and 1 point on a share nine times in ten, but another choice of orbitals often changes a share by 10 to 60% of itself, and typically moves a centre by 0.1 eV, or by 0.3 for an early metal's d and 0.7 for a metal's p."}, "notes": ["Our DFT code projects the states on free atoms' orbitals, made orthogonal by Löwdin's method, and our own script averages over energy, so counts and shares are approximate.", "A shell's centre is the mean energy of the middle 80% of its filled states, over all its element's atoms, and its marks are the means around their 10% and 90% points. Its count includes its share of the bonds, so a formally empty shell has one too.", "In our tests against measurement (in arXiv:1505.05245 and arXiv:2007.11150), r²SCAN put the d states of Zn and Cd 1.6 to 3.2 eV too high.", "Energies are from the valence-band top, and states are counted down to −17 eV. A shell may have gaps between its marks, so its centre is a mean and needn't be a level. Weight in a distant band can pull a mark far out, and the centre too.", "The shares of the highest filled and the lowest empty state are means over any states that are degenerate with them. Those within 0.3 eV can differ, since a flatter band nearby can outweigh that state.", "The rest of the states lies in shells that aren't named, such as most elements' outer s, or in no orbital, as between the atoms. Most metals' empty p shells aren't projected on, so their neighbours' counts and shares take in part of that weight.", "The empty d shell of Cs isn't projected on, so the other atoms' shares take in part of that weight.", "These states are calculated without spin–orbit coupling, which would split Bi 6p and Cs 5p.", "The remaining notes are on the crystal's structure and ground state.", "Without spin–orbit coupling, the gap in r²SCAN+rVV10 of a compound of Pb, Bi or Po can be far wider than the real one, as it is in PbTe and Bi₂Te₃.", "With spin–orbit coupling a gap in r²SCAN+rVV10 is usually too narrow, so it needn't be nearer the real one than the gap without."], "values": {"filled_shells": {"Cs 5p": {"electrons_per_atom": 6.0, "centre_eV": -6.64, "lower_mark_eV": -6.7, "upper_mark_eV": -6.6}, "Bi 6s": {"electrons_per_atom": 1.9, "centre_eV": -8.96, "lower_mark_eV": -13.6, "upper_mark_eV": -1.0}, "Bi 6p": {"electrons_per_atom": 1.9, "centre_eV": null, "lower_mark_eV": null, "upper_mark_eV": -2.4}, "Cd 4d": {"electrons_per_atom": 10.0, "centre_eV": -7.19, "lower_mark_eV": -7.3, "upper_mark_eV": -6.5}, "Cl 3p": {"electrons_per_atom": 5.6, "centre_eV": -1.79, "lower_mark_eV": -3.5, "upper_mark_eV": -1.0}}, "shares_within_0.3_eV_of_the_valence_band_top_percent": {"Cl 3p": 81, "Bi 6s": 15, "Cd 4d": 2, "Bi 6p": 1, "the rest": 1}, "shares_within_0.3_eV_of_the_conduction_band_bottom_percent": {"Bi 6p": 42, "Cl 3p": 20, "Bi 6s": 1, "the rest": 37}, "shares_of_the_highest_filled_state_percent": {"Cl 3p": 81, "Bi 6s": 15, "Cd 4d": 2, "Bi 6p": 1, "the rest": 1}, "shares_of_the_lowest_empty_state_percent": {"Bi 6p": 47, "Cl 3p": 16, "the rest": 36}}, "structure": {"cell": {"a": 7.524, "c": 37.013}, "sites": [["Cs", "6c", 0, 0, 0.1258], ["Cs", "6c", 0, 0, 0.3765], ["Bi", "6c", 0, 0, 0.2454], ["Cd", "3a", 0, 0, 0], ["Cl", "18h", 0.1624, 0.8376, 0.9595], ["Cl", "18h", 0.166, 0.834, 0.2073]], "relaxed_in": "r²SCAN+rVV10", "starting_structure": "a calculated one from the Open Quantum Materials Database"}, "ground_state": {"method": "r²SCAN+rVV10", "program": "our DFT code", "energy_above_hull_meV_per_atom": 0, "magnetic_order": "none"}, "notes_on_the_results": {"notes": ["Part of Bi 6p lies far down, among the s bands, which pull its lower mark down to −14.2 eV, and can pull its centre too, which comes out at −4.93 eV, so neither is given as a value.", "The highest energy at which Cs 5p holds most of the states is −6.51 eV, and the next band begins 1.85 eV above that."]}, "run_times": {"this_property": ["Our DFT code, r²SCAN+rVV10 single point with density of states (19 atoms, 4×4×4 k-mesh, 9×9×9 k-mesh for the density of states): 45 s on 16 vCPUs (AMD EPYC)."]}}